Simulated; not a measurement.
{"series": "HfO2 with 2 In on cation sites and 1 anion vacancy, in a cell of 32 formula units, as a (001) film", "what_changes": "the strain", "about": "These values are gathered from the members' own records, and the series may have further members that aren't given here. A pair of members is compared in the methods that have both. The methods disagree on it if two put it in opposite orders, each by more than any stated margin, and it's otherwise too close to tell if one is within that margin. Signs are counted likewise. A percentage is null where the mean size is within the margin. Agreement between methods doesn't show that they're right.", "quantities": [{"quantity": "the monoclinic (P2₁/c) phase's energy over that of the polar phase in the film's named orientation, in meV per formula unit", "methods_and_checks": ["DFT, from structures that the learned potential PET-MAD proposed. Each semilocal functional has its own relaxations, and any other method is a single point on those of r²SCAN+rVV10. A film is a bulk cell, strained from its own composition's stress-free polar phase. This phase takes its lowest orientation on that plane in r²SCAN+rVV10, while the polar one that it's set against isn't turned. The other methods mostly keep that orientation, which needn't be their lowest. The nearest checks against measurements follow, for r²SCAN+rVV10. The tetragonal phase's energy over the monoclinic's at 0 K, against the heats of that change in hot HfO2 and ZrO2: 28% too high on 2 values (mark 30%); the change is 98% off. This missed our marks. Whether the dopants with which one lab found a high remanent polarisation (Y, La, Sr, Ba, Nd, Sm and Er) favour polar over monoclinic HfO2, at 6.25%, more than those with a low one (Al, Ga, In, Mg, Co and Ni): 42 of 42 pairs go the right way. This met our marks. The order within either group wasn't tested. Which way HfO2's phases move with more Y, Sr, Ba, Mg or Ce, against experiment: 5 of 6 go the right way. This met our marks. The wrong one is Mg's."], "members": [{"member": "-2%", "r²SCAN+rVV10": -35.0, "r²SCAN": -50.3, "PBEsol": -48.4, "LDA": -37.7, "HSE06": -55.2}, {"member": "0%", "r²SCAN+rVV10": -36.6, "r²SCAN": -50.6, "PBEsol": -50.4, "LDA": -40.9, "HSE06": -56.0}, {"member": "2%", "r²SCAN+rVV10": -75.9, "r²SCAN": -92.3, "PBEsol": -88.8, "LDA": -79.5, "HSE06": -93.0}], "agreement": {"margin": 2.0, "all methods": {"on_each_member's_sign": {"agree": 3, "disagree": 0}, "on_each_pair's_order": {"agree": 2, "disagree": 0, "too_close_to_tell": 1}}, "r²SCAN against r²SCAN+rVV10": {"on_each_member's_sign": {"agree": 3, "disagree": 0}, "on_each_pair's_order": {"agree": 2, "disagree": 0, "too_close_to_tell": 1}, "mean_difference": -15.2, "mean_absolute_difference_as_percent_of_the_mean_size": 31.0, "mean_absolute_difference_in_changes_between_members_as_percent_of_their_mean_size": 5.9}, "PBEsol against r²SCAN+rVV10": {"on_each_member's_sign": {"agree": 3, "disagree": 0}, "on_each_pair's_order": {"agree": 2, "disagree": 0, "too_close_to_tell": 1}, "mean_difference": -13.4, "mean_absolute_difference_as_percent_of_the_mean_size": 27.2, "mean_absolute_difference_in_changes_between_members_as_percent_of_their_mean_size": 2.2}, "LDA against r²SCAN+rVV10": {"on_each_member's_sign": {"agree": 3, "disagree": 0}, "on_each_pair's_order": {"agree": 2, "disagree": 0, "too_close_to_tell": 1}, "mean_difference": -3.53, "mean_absolute_difference_as_percent_of_the_mean_size": 7.2, "mean_absolute_difference_in_changes_between_members_as_percent_of_their_mean_size": 3.9}, "HSE06 against r²SCAN+rVV10": {"on_each_member's_sign": {"agree": 3, "disagree": 0}, "on_each_pair's_order": {"agree": 2, "disagree": 0, "too_close_to_tell": 1}, "mean_difference": -18.9, "mean_absolute_difference_as_percent_of_the_mean_size": 38.4, "mean_absolute_difference_in_changes_between_members_as_percent_of_their_mean_size": 7.6}}}, {"quantity": "the tetragonal (P4₂/nmc) phase's energy over that of the polar phase in the film's named orientation, in meV per formula unit", "methods_and_checks": ["DFT, from structures that the learned potential PET-MAD proposed. Each semilocal functional has its own relaxations, and any other method is a single point on those of r²SCAN+rVV10. A film is a bulk cell, strained from its own composition's stress-free polar phase. This phase takes its lowest orientation on that plane in r²SCAN+rVV10, while the polar one that it's set against isn't turned. The other methods mostly keep that orientation, which needn't be their lowest. The nearest checks against measurements follow, for r²SCAN+rVV10. The tetragonal phase's energy over the monoclinic's at 0 K, against the heats of that change in hot HfO2 and ZrO2: 28% too high on 2 values (mark 30%); the change is 98% off. This missed our marks. Whether the dopants with which one lab found a high remanent polarisation (Y, La, Sr, Ba, Nd, Sm and Er) favour polar over monoclinic HfO2, at 6.25%, more than those with a low one (Al, Ga, In, Mg, Co and Ni): 42 of 42 pairs go the right way. This met our marks. The order within either group wasn't tested. Which way HfO2's phases move with more Y, Sr, Ba, Mg or Ce, against experiment: 5 of 6 go the right way. This met our marks. The wrong one is Mg's."], "members": [{"member": "-2%", "note": "Its own record lists a doubt. The cell that is listed as tetragonal is so only on average. It has distorted with the cell's own period, and only 53% of the Hf and Zr that could have eight bonds keep them. An undistorted tetragonal phase would lie higher.", "r²SCAN+rVV10": 45.0, "r²SCAN": 46.6, "PBEsol": 38.3, "LDA": 31.8, "HSE06": 38.1}, {"member": "0%", "note": "Its own record lists a doubt. The cell that is listed as tetragonal is so only on average. It has distorted with the cell's own period, and only 53% of the Hf and Zr that could have eight bonds keep them. An undistorted tetragonal phase would lie higher.", "r²SCAN+rVV10": 53.7, "r²SCAN": 52.9, "PBEsol": 47.7, "LDA": 45.7, "HSE06": 47.6}, {"member": "2%", "note": "No value, as the tetragonal phase distorted past our own limits for counting it as that phase."}], "agreement": {"margin": 2.0, "all methods": {"on_each_member's_sign": {"agree": 2, "disagree": 0}, "on_each_pair's_order": {"agree": 1, "disagree": 0}}, "r²SCAN against r²SCAN+rVV10": {"on_each_member's_sign": {"agree": 2, "disagree": 0}, "on_each_pair's_order": {"agree": 1, "disagree": 0}, "mean_difference": 0.4, "mean_absolute_difference_as_percent_of_the_mean_size": 2.4, "mean_absolute_difference_in_changes_between_members_as_percent_of_their_mean_size": 27.6}, "PBEsol against r²SCAN+rVV10": {"on_each_member's_sign": {"agree": 2, "disagree": 0}, "on_each_pair's_order": {"agree": 1, "disagree": 0}, "mean_difference": -6.35, "mean_absolute_difference_as_percent_of_the_mean_size": 12.9, "mean_absolute_difference_in_changes_between_members_as_percent_of_their_mean_size": 8.0}, "LDA against r²SCAN+rVV10": {"on_each_member's_sign": {"agree": 2, "disagree": 0}, "on_each_pair's_order": {"agree": 1, "disagree": 0}, "mean_difference": -10.6, "mean_absolute_difference_as_percent_of_the_mean_size": 21.5, "mean_absolute_difference_in_changes_between_members_as_percent_of_their_mean_size": 59.8}, "HSE06 against r²SCAN+rVV10": {"on_each_member's_sign": {"agree": 2, "disagree": 0}, "on_each_pair's_order": {"agree": 1, "disagree": 0}, "mean_difference": -6.5, "mean_absolute_difference_as_percent_of_the_mean_size": 13.2, "mean_absolute_difference_in_changes_between_members_as_percent_of_their_mean_size": 9.2}}}, {"quantity": "the best-oriented polar phase's energy over that of the polar phase in the film's named orientation, in meV per formula unit", "methods_and_checks": ["DFT, from structures that the learned potential PET-MAD proposed. Each semilocal functional has its own relaxations, and any other method is a single point on those of r²SCAN+rVV10. A film is a bulk cell, strained from its own composition's stress-free polar phase. This phase takes its lowest orientation on that plane in r²SCAN+rVV10, while the polar one that it's set against isn't turned. The other methods mostly keep that orientation, which needn't be their lowest. The nearest checks against measurements follow, for r²SCAN+rVV10. The tetragonal phase's energy over the monoclinic's at 0 K, against the heats of that change in hot HfO2 and ZrO2: 28% too high on 2 values (mark 30%); the change is 98% off. This missed our marks. Whether the dopants with which one lab found a high remanent polarisation (Y, La, Sr, Ba, Nd, Sm and Er) favour polar over monoclinic HfO2, at 6.25%, more than those with a low one (Al, Ga, In, Mg, Co and Ni): 42 of 42 pairs go the right way. This met our marks. The order within either group wasn't tested. Which way HfO2's phases move with more Y, Sr, Ba, Mg or Ce, against experiment: 5 of 6 go the right way. This met our marks. The wrong one is Mg's."], "members": [{"member": "-2%", "r²SCAN+rVV10": -25.6, "r²SCAN": -24.6, "PBEsol": -24.4, "LDA": -25.8, "HSE06": -34.6}, {"member": "0%", "r²SCAN+rVV10": 0.0, "r²SCAN": 0.0, "PBEsol": 0.0, "LDA": 0.0, "HSE06": 0.0}, {"member": "2%", "r²SCAN+rVV10": -14.9, "r²SCAN": -14.8, "PBEsol": -13.5, "LDA": -13.4, "HSE06": -11.6}], "agreement": {"margin": 2.0, "all methods": {"on_each_member's_sign": {"agree": 2, "disagree": 0, "too_close_to_tell": 1}, "on_each_pair's_order": {"agree": 3, "disagree": 0}}, "r²SCAN against r²SCAN+rVV10": {"on_each_member's_sign": {"agree": 2, "disagree": 0, "too_close_to_tell": 1}, "on_each_pair's_order": {"agree": 3, "disagree": 0}, "mean_difference": 0.367, "mean_absolute_difference_as_percent_of_the_mean_size": 2.7, "mean_absolute_difference_in_changes_between_members_as_percent_of_their_mean_size": 3.9}, "PBEsol against r²SCAN+rVV10": {"on_each_member's_sign": {"agree": 2, "disagree": 0, "too_close_to_tell": 1}, "on_each_pair's_order": {"agree": 3, "disagree": 0}, "mean_difference": 0.867, "mean_absolute_difference_as_percent_of_the_mean_size": 6.4, "mean_absolute_difference_in_changes_between_members_as_percent_of_their_mean_size": 5.5}, "LDA against r²SCAN+rVV10": {"on_each_member's_sign": {"agree": 2, "disagree": 0, "too_close_to_tell": 1}, "on_each_pair's_order": {"agree": 3, "disagree": 0}, "mean_difference": 0.433, "mean_absolute_difference_as_percent_of_the_mean_size": 4.2, "mean_absolute_difference_in_changes_between_members_as_percent_of_their_mean_size": 6.6}, "HSE06 against r²SCAN+rVV10": {"on_each_member's_sign": {"agree": 2, "disagree": 0, "too_close_to_tell": 1}, "on_each_pair's_order": {"agree": 3, "disagree": 0}, "mean_difference": -1.9, "mean_absolute_difference_as_percent_of_the_mean_size": 30.4, "mean_absolute_difference_in_changes_between_members_as_percent_of_their_mean_size": 48.0}}}, {"quantity": "the polar phase's gap, in eV", "methods_and_checks": ["DFT, from structures that the learned potential PET-MAD proposed. Each semilocal functional has its own relaxations, and any other method is a single point on those of r²SCAN+rVV10. A film is a bulk cell, strained from its own composition's stress-free polar phase. The gap counts a defect's level. The nearest checks against measurements follow. The HSE06 gap, against a film of Hf0.5Zr0.5O2: 6% too high on 1 value (mark 10%). This met our marks."], "members": [{"member": "-2%", "r²SCAN+rVV10": 3.91, "r²SCAN": 3.99, "PBEsol": 3.47, "LDA": 3.44, "HSE06": 5.05}, {"member": "0%", "r²SCAN+rVV10": 3.94, "r²SCAN": 4.01, "PBEsol": 3.5, "LDA": 3.49, "HSE06": 5.08}, {"member": "2%", "r²SCAN+rVV10": 3.9, "r²SCAN": 3.97, "PBEsol": 3.45, "LDA": 3.44, "HSE06": 5.03}], "agreement": {"margin": 0.03, "all methods": {"on_each_member's_sign": {"agree": 3, "disagree": 0}, "on_each_pair's_order": {"agree": 1, "disagree": 0, "too_close_to_tell": 2}}, "r²SCAN against r²SCAN+rVV10": {"on_each_member's_sign": {"agree": 3, "disagree": 0}, "on_each_pair's_order": {"agree": 1, "disagree": 0, "too_close_to_tell": 2}, "mean_difference": 0.0733, "mean_absolute_difference_as_percent_of_the_mean_size": 1.9, "mean_absolute_difference_in_changes_between_members_as_percent_of_their_mean_size": null}, "PBEsol against r²SCAN+rVV10": {"on_each_member's_sign": {"agree": 3, "disagree": 0}, "on_each_pair's_order": {"agree": 1, "disagree": 0, "too_close_to_tell": 2}, "mean_difference": -0.443, "mean_absolute_difference_as_percent_of_the_mean_size": 11.3, "mean_absolute_difference_in_changes_between_members_as_percent_of_their_mean_size": null}, "LDA against r²SCAN+rVV10": {"on_each_member's_sign": {"agree": 3, "disagree": 0}, "on_each_pair's_order": {"agree": 1, "disagree": 0, "too_close_to_tell": 2}, "mean_difference": -0.46, "mean_absolute_difference_as_percent_of_the_mean_size": 11.7, "mean_absolute_difference_in_changes_between_members_as_percent_of_their_mean_size": null}, "HSE06 against r²SCAN+rVV10": {"on_each_member's_sign": {"agree": 3, "disagree": 0}, "on_each_pair's_order": {"agree": 1, "disagree": 0, "too_close_to_tell": 2}, "mean_difference": 1.14, "mean_absolute_difference_as_percent_of_the_mean_size": 29.0, "mean_absolute_difference_in_changes_between_members_as_percent_of_their_mean_size": null}}}, {"quantity": "the barrier to uniform reversal by the tetragonal structure, in meV per formula unit", "methods_and_checks": ["DFT, from structures that the learned potential PET-MAD proposed. Each semilocal functional has its own relaxations, and any other method is a single point on those of r²SCAN+rVV10. A film is a bulk cell, strained from its own composition's stress-free polar phase. A barrier is its top over the starting state, so it leaves out the larger climb from any lower structure on the way. Barriers have no measured values. The nearest checks against measurements follow, for r²SCAN+rVV10. The steepest slope of a uniform reversal's energy against its polarisation, on the route where it's least, against the coercive fields along c of (111) HfO2 films with Ce, Y or Zr: 7.7 times as large on 5 values (mark 50%). This missed our marks. Films switch by nuclei and moving walls."], "members": [{"member": "-2%", "r²SCAN+rVV10": 64.3, "r²SCAN": 65.3, "PBEsol": 59.1, "LDA": 55.5, "HSE06": 58.3}, {"member": "0%", "note": "Its own record lists a doubt. In r²SCAN the band by the tetragonal structure settled on another way than in r²SCAN+rVV10, so its top (67.6 meV per formula unit) isn't counted as this route's barrier.", "r²SCAN+rVV10": 68.4, "PBEsol": 64.4, "LDA": 63.3, "HSE06": 65.3}, {"member": "2%", "note": "Its own record lists a doubt. In r²SCAN+rVV10 the band by the tetragonal structure passes through a structure 76 meV per formula unit below both polar states. The barrier that is given counts from the start, and the climb out of that structure is larger. In LDA the band by the tetragonal structure doubles back, so its top (61.7 meV per formula unit) isn't counted as this route's barrier.", "r²SCAN+rVV10": 57.2, "r²SCAN": 49.1, "PBEsol": 54.0, "HSE06": 51.5}], "agreement": {"margin": 2.0, "all methods": {"on_each_member's_sign": {"agree": 3, "disagree": 0}, "on_each_pair's_order": {"agree": 3, "disagree": 0}}, "PBEsol against r²SCAN+rVV10": {"on_each_member's_sign": {"agree": 3, "disagree": 0}, "on_each_pair's_order": {"agree": 3, "disagree": 0}, "mean_difference": -4.13, "mean_absolute_difference_as_percent_of_the_mean_size": 6.5, "mean_absolute_difference_in_changes_between_members_as_percent_of_their_mean_size": 17.9}, "HSE06 against r²SCAN+rVV10": {"on_each_member's_sign": {"agree": 3, "disagree": 0}, "on_each_pair's_order": {"agree": 3, "disagree": 0}, "mean_difference": -4.93, "mean_absolute_difference_as_percent_of_the_mean_size": 7.8, "mean_absolute_difference_in_changes_between_members_as_percent_of_their_mean_size": 25.9}, "r²SCAN against r²SCAN+rVV10": {"on_each_member's_sign": {"agree": 2, "disagree": 0}, "on_each_pair's_order": {"agree": 1, "disagree": 0}, "mean_difference": -3.55, "mean_absolute_difference_as_percent_of_the_mean_size": 7.5, "mean_absolute_difference_in_changes_between_members_as_percent_of_their_mean_size": 128.2}, "LDA against r²SCAN+rVV10": {"on_each_member's_sign": {"agree": 2, "disagree": 0}, "on_each_pair's_order": {"agree": 1, "disagree": 0}, "mean_difference": -6.95, "mean_absolute_difference_as_percent_of_the_mean_size": 10.5, "mean_absolute_difference_in_changes_between_members_as_percent_of_their_mean_size": 90.2}}}, {"quantity": "the barrier to uniform reversal across the cation planes, in meV per formula unit", "methods_and_checks": ["DFT, from structures that the learned potential PET-MAD proposed. Each semilocal functional has its own relaxations, and any other method is a single point on those of r²SCAN+rVV10. A film is a bulk cell, strained from its own composition's stress-free polar phase. A barrier is its top over the starting state, so it leaves out the larger climb from any lower structure on the way. Barriers have no measured values. The nearest checks against measurements follow, for r²SCAN+rVV10. The steepest slope of a uniform reversal's energy against its polarisation, on the route where it's least, against the coercive fields along c of (111) HfO2 films with Ce, Y or Zr: 7.7 times as large on 5 values (mark 50%). This missed our marks. Films switch by nuclei and moving walls."], "members": [{"member": "-2%", "note": "Its own record lists a doubt. In LDA the band across the cation planes settled on another way than in r²SCAN+rVV10, so its top (159.3 meV per formula unit) isn't counted as this route's barrier.", "r²SCAN+rVV10": 162.1, "r²SCAN": 169.7, "PBEsol": 158.0, "HSE06": 178.3}, {"member": "0%", "r²SCAN+rVV10": 181.1, "r²SCAN": 191.1, "PBEsol": 178.8, "LDA": 177.7, "HSE06": 205.6}, {"member": "2%", "r²SCAN+rVV10": 182.2, "r²SCAN": 198.1, "PBEsol": 180.4, "LDA": 172.5, "HSE06": 214.1}], "agreement": {"margin": 2.0, "all methods": {"on_each_member's_sign": {"agree": 3, "disagree": 0}, "on_each_pair's_order": {"agree": 2, "disagree": 1}}, "r²SCAN against r²SCAN+rVV10": {"on_each_member's_sign": {"agree": 3, "disagree": 0}, "on_each_pair's_order": {"agree": 2, "disagree": 0, "too_close_to_tell": 1}, "mean_difference": 11.2, "mean_absolute_difference_as_percent_of_the_mean_size": 6.4, "mean_absolute_difference_in_changes_between_members_as_percent_of_their_mean_size": 41.3}, "PBEsol against r²SCAN+rVV10": {"on_each_member's_sign": {"agree": 3, "disagree": 0}, "on_each_pair's_order": {"agree": 2, "disagree": 0, "too_close_to_tell": 1}, "mean_difference": -2.73, "mean_absolute_difference_as_percent_of_the_mean_size": 1.6, "mean_absolute_difference_in_changes_between_members_as_percent_of_their_mean_size": 11.4}, "HSE06 against r²SCAN+rVV10": {"on_each_member's_sign": {"agree": 3, "disagree": 0}, "on_each_pair's_order": {"agree": 2, "disagree": 0, "too_close_to_tell": 1}, "mean_difference": 24.2, "mean_absolute_difference_as_percent_of_the_mean_size": 13.8, "mean_absolute_difference_in_changes_between_members_as_percent_of_their_mean_size": 78.1}, "LDA against r²SCAN+rVV10": {"on_each_member's_sign": {"agree": 2, "disagree": 0}, "on_each_pair's_order": {"agree": 0, "disagree": 0, "too_close_to_tell": 1}, "mean_difference": -6.55, "mean_absolute_difference_as_percent_of_the_mean_size": 3.6, "mean_absolute_difference_in_changes_between_members_as_percent_of_their_mean_size": null}}}, {"quantity": "the barrier on the lowest free path found, in meV per formula unit", "methods_and_checks": ["DFT, from structures that the learned potential PET-MAD proposed. Each semilocal functional has its own relaxations, and any other method is a single point on those of r²SCAN+rVV10. A film is a bulk cell, strained from its own composition's stress-free polar phase. A barrier is its top over the starting state, so it leaves out the larger climb from any lower structure on the way. On a free path the rows of atoms needn't reverse in step, so its barrier depends on the cell's size. The main method is r²SCAN+rVV10. The other methods have only the saddle that is highest in the main one. Barriers have no measured values. The nearest checks against measurements follow, for r²SCAN+rVV10. The steepest slope of a uniform reversal's energy against its polarisation, on the route where it's least, against the coercive fields along c of (111) HfO2 films with Ce, Y or Zr: 7.7 times as large on 5 values (mark 50%). This missed our marks. Films switch by nuclei and moving walls."], "members": [{"member": "-2%", "note": "Its own record lists a doubt. In r²SCAN no saddle was found near the free path's top, so it has no value there.", "r²SCAN+rVV10": 37.0, "PBEsol": 35.9, "LDA": 35.1, "HSE06": 41.1}, {"member": "0%", "note": "Its own record lists a doubt. In PET-MAD the free path passes through a structure 50 meV per formula unit below both polar states. The barrier that is given counts from the start, and the climb out of that structure is larger.", "r²SCAN+rVV10": 39.8, "r²SCAN": 39.1, "PBEsol": 36.2, "LDA": 38.7, "HSE06": 40.6}, {"member": "2%", "note": "Its rows are in step at its top. Its own record lists a doubt. In r²SCAN, PBEsol and LDA no saddle was found near the free path's top, so it has no value there. In PET-MAD the free path passes through a structure 86 meV per formula unit below both polar states. The barrier that is given counts from the start, and the climb out of that structure is larger. On the free path HSE06 has only a point at the r²SCAN+rVV10 top, and is much lower there. Its own top may lie elsewhere on that path and be higher.", "r²SCAN+rVV10": 22.7, "HSE06": 12.2}], "agreement": {"margin": 2.0, "all methods": {"on_each_member's_sign": {"agree": 3, "disagree": 0}, "on_each_pair's_order": {"agree": 2, "disagree": 0, "too_close_to_tell": 1}}, "HSE06 against r²SCAN+rVV10": {"on_each_member's_sign": {"agree": 3, "disagree": 0}, "on_each_pair's_order": {"agree": 2, "disagree": 0, "too_close_to_tell": 1}, "mean_difference": -1.87, "mean_absolute_difference_as_percent_of_the_mean_size": 15.5, "mean_absolute_difference_in_changes_between_members_as_percent_of_their_mean_size": 85.4}, "PBEsol against r²SCAN+rVV10": {"on_each_member's_sign": {"agree": 2, "disagree": 0}, "on_each_pair's_order": {"agree": 0, "disagree": 0, "too_close_to_tell": 1}, "mean_difference": -2.35, "mean_absolute_difference_as_percent_of_the_mean_size": 6.1, "mean_absolute_difference_in_changes_between_members_as_percent_of_their_mean_size": 89.3}, "LDA against r²SCAN+rVV10": {"on_each_member's_sign": {"agree": 2, "disagree": 0}, "on_each_pair's_order": {"agree": 1, "disagree": 0}, "mean_difference": -1.5, "mean_absolute_difference_as_percent_of_the_mean_size": 3.9, "mean_absolute_difference_in_changes_between_members_as_percent_of_their_mean_size": 28.6}}}, {"quantity": "the polarisation that reverses by the tetragonal structure, in μC/cm²", "methods_and_checks": ["DFT, from structures that the learned potential PET-MAD proposed. Each semilocal functional has its own relaxations, and any other method is a single point on those of r²SCAN+rVV10. A film is a bulk cell, strained from its own composition's stress-free polar phase. The nearest checks against measurements follow, for r²SCAN+rVV10. The polarisation by the tetragonal route, against spontaneous ones inferred from Y-doped HfO2 films: 12% off on 3 values (mark 20%). This met our marks. That polarisation, against √3 times the remanent one of (111) HfO2 films with Ce, Y or Zr: 2.1 times as large on 5 values (mark 20%); the changes are 46% off; 2 of 2 go the right way. This missed our marks. A remanent value counts only the part of a film that is polar and switches."], "members": [{"member": "-2%", "r²SCAN+rVV10": 55.7, "r²SCAN": 54.3, "PBEsol": 55.9, "LDA": 57.5}, {"member": "0%", "r²SCAN+rVV10": 50.1, "r²SCAN": 48.5, "PBEsol": 50.5, "LDA": 52.7}, {"member": "2%", "r²SCAN+rVV10": 43.3, "r²SCAN": 40.8, "PBEsol": 43.8, "LDA": 47.2}], "agreement": {"margin": 0.3, "all methods": {"on_each_member's_sign": {"agree": 3, "disagree": 0}, "on_each_pair's_order": {"agree": 3, "disagree": 0}}, "r²SCAN against r²SCAN+rVV10": {"on_each_member's_sign": {"agree": 3, "disagree": 0}, "on_each_pair's_order": {"agree": 3, "disagree": 0}, "mean_difference": -1.83, "mean_absolute_difference_as_percent_of_the_mean_size": 3.7, "mean_absolute_difference_in_changes_between_members_as_percent_of_their_mean_size": 8.9}, "PBEsol against r²SCAN+rVV10": {"on_each_member's_sign": {"agree": 3, "disagree": 0}, "on_each_pair's_order": {"agree": 3, "disagree": 0}, "mean_difference": 0.367, "mean_absolute_difference_as_percent_of_the_mean_size": 0.7, "mean_absolute_difference_in_changes_between_members_as_percent_of_their_mean_size": 2.4}, "LDA against r²SCAN+rVV10": {"on_each_member's_sign": {"agree": 3, "disagree": 0}, "on_each_pair's_order": {"agree": 3, "disagree": 0}, "mean_difference": 2.77, "mean_absolute_difference_as_percent_of_the_mean_size": 5.6, "mean_absolute_difference_in_changes_between_members_as_percent_of_their_mean_size": 16.9}}}, {"quantity": "the polarisation that reverses across the cation planes, in μC/cm²", "methods_and_checks": ["DFT, from structures that the learned potential PET-MAD proposed. Each semilocal functional has its own relaxations, and any other method is a single point on those of r²SCAN+rVV10. A film is a bulk cell, strained from its own composition's stress-free polar phase. The nearest checks against measurements follow, for r²SCAN+rVV10. The polarisation by the tetragonal route, against spontaneous ones inferred from Y-doped HfO2 films: 12% off on 3 values (mark 20%). This met our marks. That polarisation, against √3 times the remanent one of (111) HfO2 films with Ce, Y or Zr: 2.1 times as large on 5 values (mark 20%); the changes are 46% off; 2 of 2 go the right way. This missed our marks. A remanent value counts only the part of a film that is polar and switches."], "members": [{"member": "-2%", "r²SCAN+rVV10": 67.6, "r²SCAN": 68.3, "PBEsol": 67.4, "LDA": 67.9}, {"member": "0%", "r²SCAN+rVV10": 68.3, "r²SCAN": 69.3, "PBEsol": 67.9, "LDA": 67.8}, {"member": "2%", "r²SCAN+rVV10": 70.4, "r²SCAN": 72.2, "PBEsol": 69.9, "LDA": 68.5}], "agreement": {"margin": 0.3, "all methods": {"on_each_member's_sign": {"agree": 3, "disagree": 0}, "on_each_pair's_order": {"agree": 2, "disagree": 0, "too_close_to_tell": 1}}, "r²SCAN against r²SCAN+rVV10": {"on_each_member's_sign": {"agree": 3, "disagree": 0}, "on_each_pair's_order": {"agree": 3, "disagree": 0}, "mean_difference": 1.17, "mean_absolute_difference_as_percent_of_the_mean_size": 1.7, "mean_absolute_difference_in_changes_between_members_as_percent_of_their_mean_size": 39.3}, "PBEsol against r²SCAN+rVV10": {"on_each_member's_sign": {"agree": 3, "disagree": 0}, "on_each_pair's_order": {"agree": 3, "disagree": 0}, "mean_difference": -0.367, "mean_absolute_difference_as_percent_of_the_mean_size": 0.5, "mean_absolute_difference_in_changes_between_members_as_percent_of_their_mean_size": 10.7}, "LDA against r²SCAN+rVV10": {"on_each_member's_sign": {"agree": 3, "disagree": 0}, "on_each_pair's_order": {"agree": 2, "disagree": 0, "too_close_to_tell": 1}, "mean_difference": -0.7, "mean_absolute_difference_as_percent_of_the_mean_size": 1.3, "mean_absolute_difference_in_changes_between_members_as_percent_of_their_mean_size": 78.6}}}]}